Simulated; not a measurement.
{"formula": "CsKSn2Sb2", "space_group": "P3m1", "property": "effective masses", "method": {"name": "r²SCAN+rVV10 without spin–orbit coupling or phonons, as the bare bands' conductivity masses, averaged over each edge's carriers at 300 K", "program": "The DFT code and BoltzTraP2 26.3.1", "known_error": "In our tests against HSE06 with spin–orbit coupling, r²SCAN's mean masses were 8% off for the electrons of 12 semiconductors and 13% off for the holes of nine, which were mostly too light."}, "notes": ["A carrier's mass is the harmonic mean over directions.", "The distance to the next band is the least at one k-point, among the states within 0.1 eV of the edge.", "Spin–orbit coupling on its heavy atoms can change the masses markedly.", "Coordinates of k are in the reciprocal axes of the conventional cell.", "The remaining notes are on the crystal's structure and ground state.", "Without spin–orbit coupling, a narrow gap in r²SCAN+rVV10 of a compound of Sb, Te, Hg or Tl can be too wide as well as too narrow.", "With spin–orbit coupling a gap in r²SCAN+rVV10 is usually too narrow, so it needn't be nearer the real one than the gap without."], "values": {"electron_mass_mₑ": 0.14, "electron_masses_by_direction_mₑ": {"in the ab plane": 0.12, "along c": 0.19}, "electron_density_of_states_mass_mₑ": 0.13, "effective_density_of_conduction_states_at_300_K_per_cm3": 1.2e+18, "conduction_bottom_at": "Γ", "distance_to_the_next_conduction_band_eV": 0.41, "hole_mass_mₑ": 0.31, "hole_masses_by_direction_mₑ": {"in the ab plane": 0.83, "along c": 0.14}, "hole_density_of_states_mass_mₑ": 0.78, "effective_density_of_valence_states_at_300_K_per_cm3": 1.7e+19, "valence_top_at": "near k = (0.03, 0.02, 0)", "distance_to_the_next_valence_band_eV": 0.7}, "structure": {"cell": {"a": 4.423, "c": 13.56}, "sites": [["Cs", "1a", 0, 0, 0], ["K", "1b", "1/3", "2/3", 0.5006], ["Sn", "1c", "2/3", "1/3", 0.2178], ["Sn", "1c", "2/3", "1/3", 0.6915], ["Sb", "1a", 0, 0, 0.3214], ["Sb", "1b", "1/3", "2/3", 0.795]], "relaxed_in": "r²SCAN+rVV10", "starting_structure": "a calculated one from the Open Quantum Materials Database"}, "ground_state": {"method": "r²SCAN+rVV10", "program": "dft", "energy_above_hull_meV_per_atom": 0, "magnetic_order": "none"}, "run_times": {"this_property": ["r²SCAN+rVV10 single point with band energies, 2 runs (6 atoms, 144 k-points): 11 s (bands at 27 k-points) and 11 s (bands at 1 k-point) on 4 vCPUs.", "r²SCAN+rVV10 single point with band energies, 5 runs (6 atoms, 144 k-points): from 12 s (bands at 133 k-points) to 22 s (bands at 242 k-points) on 16 vCPUs (Intel Xeon), summing to 87 s.", "BoltzTraP2, band interpolation and Boltzmann transport (6 atoms, 3 bands, 620 irreducible k-points): 13 s on 4 vCPUs (AMD EPYC).", "Together these used 26 vCPU-minutes."]}}